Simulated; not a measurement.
{"material": "amorphous Si₀.₇La₀.₃O₁.₈₅ on monolayer WS₂", "family": "amorphous insulators on monolayer channels", "design": {"channel": "WS2", "host": "Si", "guest": "La", "share": 0.3, "nitrogen": 0}, "what": "one periodic stack of amorphous Si₀.₇La₀.₃O₁.₈₅ and monolayer WS₂, with two interfaces", "formula": "La12W12H8O78S24Si28", "method": "A stack is periodic, with one perfect trigonal prismatic sheet of 12 formula units between the two faces of a film of the insulator. The film was melted and quenched alone by the learned potential PET-MAD, with every mass set to 25 u, and four hydrogens on each face, which extra anions balance (two H₂O in an oxide). Restraints kept it within 21 Å, the anions apart, and each hydrogen on an anion near its face. That potential, with D3's dispersion, laid the sheet on the film and set the stack's height. Then r²SCAN+rVV10 relaxed its atoms for up to about eight steps at Γ, and r²SCAN at one other k-point lined up the sheet and the film's middle by the potentials at their atoms. The insulator's edges are medians over 6 cells of the glass alone, which PET-MAD quenched and r²SCAN relaxed. They are from PBE0 with 1/ε∞ of exact exchange, in one snapshot of PET-MAD's zero-point and 300 K vibrations. The sheet is cut from the 2H crystal, as r²SCAN+rVV10 relaxes that. Its edges are the free sheet's in HSE06, each moved as spin–orbit coupling moves r²SCAN's. The code is our DFT code, but for the crystal, the spin–orbit shifts and the glass's ε∞, which are VASP's.", "check_against_measurements": {"summary": "This method failed its check, against 20 barriers for holes by photoemission on MoS₂ and WS₂ of one or more layers. A change of insulator was 1.31 eV off (root mean square), where 0.5 was allowed and predicting no change gives 1.28. The values were 1.0 eV off, and the worst, one each of TiO₂ and ZnO, 2.5 eV. Three changes of channel on silica were 0.95 eV off, against 0.57. Six conduction edges by internal photoemission were from 0.4 eV too low to 1.4 eV too high. These figures are from before hydrogen was tethered to the anions in the melt. The channel's gap, which the barrier for electrons subtracts, is unchecked, as are the density, the permittivity and the bonds.", "properties": {}}, "caveats": ["The barriers rest on the dipoles of the film's faces, which the potential and the assumed amount of hydrogen set, and the standard errors leave that out. The potential feels no long-range field, and nothing keeps a film unpolarised. So a stack's barriers are for the film's middle, between faces whose own can differ by 2 eV. An insulator that is grown on a sheet may meet it quite differently, and its screening of the sheet's gap isn't included.", "A stack has a gap if r²SCAN gives it over 0.3 eV at its one k-point. The others are averaged in, and the mean is unsound if they are the majority.", "By our own rule, a cell is partly crystallised if its cations' strongest Bragg peak is over half a perfect crystal's. Glassy ones have 0.15 to 0.4 of it, and some lie between.", "The hybrid's gaps of these glasses can miss those of real films by about 2 eV either way. Silica's is 9.9 eV against a measured 8.9 (Afanas'ev and Stesmans, 2000).", "The quick quench leaves defects in some films, such as molecules of water, or silicon with under four anions."], "against_photoemission": "This very pair wasn't compared. In the check's SiO₂ on monolayer WS₂, the barrier for holes is 0.97 eV above one group's measured value. In the check's SiO₂ on multilayer WS₂, the insulator's conduction edge over the channel's valence edge is 0.59 eV above one group's measured value, and the barrier for holes is 0.85 eV above one group's measured value. This design may miss by another amount.", "this_stack": {"electron_barrier_ev": 2.951, "hole_barrier_ev": 2.867, "r2scan_gap_at_one_k_point_ev": 2.417}, "mean_of_all_stacks": {"electron_barrier_ev": 2.603, "hole_barrier_ev": 3.208, "percent_with_a_gap": 100.0}, "partly_crystallised": false, "strongest_bragg_peak_of_the_cations": 0.179, "closest_pair_across_without_hydrogen": {"atoms": "S–O", "angstrom": 3.06}, "hydrogens_on_no_anion": 0, "oxygens_with_two_or_more_hydrogens": 1, "silicons_with_under_four_anions": 0, "quench_ps": 14.7, "structure_from_learned_potential": {"lattice_angstrom": [[10.97, 0.0, 0.0], [-5.485, 9.5, 0.0], [0.0, 0.0, 26.811]], "sites_fractional": [["W", 0.1283, 0.6586, 0.0516], ["S", 0.7956, 0.326, 0.9924], ["S", 0.7952, 0.3254, 0.1092], ["W", 0.2956, 0.9926, 0.0512], ["S", 0.9621, 0.6593, 0.9935], ["S", 0.9618, 0.6587, 0.1098], ["W", 0.1288, 0.1589, 0.0513], ["S", 0.7952, 0.8255, 0.9935], ["S", 0.7951, 0.826, 0.1093], ["W", 0.2932, 0.4897, 0.0509], ["S", 0.962, 0.1584, 0.993], ["S", 0.9618, 0.1587, 0.1095], ["W", 0.4619, 0.8267, 0.0509], ["S", 0.1283, 0.4924, 0.993], ["S", 0.1284, 0.4917, 0.1097], ["W", 0.4621, 0.3255, 0.0512], ["S", 0.1285, 0.9918, 0.9932], ["S", 0.1294, 0.9926, 0.1096], ["W", 0.6281, 0.658, 0.0514], ["S", 0.2953, 0.3245, 0.9927], ["S", 0.2956, 0.3255, 0.1096], ["W", 0.795, 0.9927, 0.0512], ["S", 0.4604, 0.6583, 0.9938], ["S", 0.4589, 0.6581, 0.108], ["W", 0.6288, 0.1587, 0.0509], ["S", 0.2944, 0.8253, 0.9929], ["S", 0.2959, 0.8263, 0.1093], ["W", 0.795, 0.4922, 0.0512], ["S", 0.462, 0.1586, 0.9928], ["S", 0.4625, 0.159, 0.1094], ["W", 0.9623, 0.8253, 0.0516], ["S", 0.6283, 0.4927, 0.9932], ["S", 0.6283, 0.4925, 0.1097], ["W", 0.9619, 0.3252, 0.0511], ["S", 0.6287, 0.992, 0.9928], ["S", 0.6284, 0.9919, 0.1093], ["Si", 0.8009, 0.7493, 0.5123], ["O", 0.6557, 0.8093, 0.6455], ["O", 0.3817, 0.8707, 0.2967], ["Si", 0.7791, 0.7434, 0.4017], ["Si", 0.6685, 0.8705, 0.5904], ["O", 0.0258, 0.6218, 0.8724], ["La", 0.105, 0.3562, 0.5723], ["O", 0.1657, 0.3892, 0.2355], ["Si", 0.0726, 0.0828, 0.6601], ["Si", 0.4896, 0.2933, 0.7352], ["O", 0.8495, 0.9885, 0.7697], ["Si", 0.2886, 0.2113, 0.8193], ["O", 0.6466, 0.0058, 0.471], ["O", 0.1577, 0.5452, 0.6989], ["O", 0.9895, 0.4799, 0.5352], ["O", 0.5041, 0.3177, 0.6072], ["Si", 0.004, 0.0126, 0.7739], ["O", 0.4601, 0.3693, 0.334], ["Si", 0.8345, 0.152, 0.6355], ["O", 0.777, 0.0863, 0.3236], ["O", 0.5889, 0.7055, 0.2011], ["O", 0.5801, 0.2637, 0.7771], ["O", 0.3491, 0.2733, 0.7628], ["O", 0.3434, 0.808, 0.671], ["Si", 0.5113, 0.1252, 0.8159], ["O", 0.3364, 0.0164, 0.6173], ["O", 0.9597, 0.4149, 0.773], ["Si", 0.9427, 0.7701, 0.6513], ["O", 0.4114, 0.8008, 0.8823], ["Si", 0.3178, 0.6469, 0.6802], ["O", 0.9789, 0.4932, 0.4324], ["O", 0.82, 0.6357, 0.622], ["Si", 0.9447, 0.4036, 0.4819], ["O", 0.5109, 0.8304, 0.5685], ["O", 0.0564, 0.6824, 0.7549], ["O", 0.6287, 0.179, 0.8584], ["Si", 0.7116, 0.9212, 0.3357], ["O", 0.6359, 0.5798, 0.2768], ["Si", 0.3848, 0.178, 0.6353], ["O", 0.5945, 0.7012, 0.8908], ["O", 0.1936, 0.8346, 0.2261], ["O", 0.1096, 0.7864, 0.3193], ["O", 0.6539, 0.4648, 0.8747], ["O", 0.2328, 0.6216, 0.7911], ["O", 0.6447, 0.6153, 0.3734], ["O", 0.4778, 0.9815, 0.7883], ["La", 0.9768, 0.5569, 0.356], ["La", 0.4795, 0.7845, 0.4626], ["Si", 0.2399, 0.8842, 0.2832], ["O", 0.7857, 0.5989, 0.5188], ["O", 0.9976, 0.1751, 0.6453], ["Si", 0.4033, 0.7508, 0.324], ["Si", 0.6452, 0.1497, 0.4611], ["La", 0.5112, 0.1773, 0.3429], ["O", 0.5493, 0.8454, 0.3579], ["O", 0.6904, 0.9761, 0.8761], ["O", 0.0808, 0.0609, 0.7188], ["O", 0.3507, 0.1005, 0.8313], ["La", 0.1032, 0.9811, 0.3652], ["Si", 0.9272, 0.7148, 0.7627], ["O", 0.0646, 0.096, 0.4487], ["O", 0.9237, 0.7447, 0.3947], ["La", 0.8182, 0.4129, 0.8366], ["O", 0.0542, 0.1545, 0.3273], ["Si", 0.3466, 0.0241, 0.4613], ["O", 0.71, 0.8491, 0.283], ["O", 0.5742, 0.4566, 0.7199], ["O", 0.7339, 0.1014, 0.6819], ["O", 0.957, 0.8866, 0.5133], ["O", 0.9981, 0.3591, 0.3193], ["O", 0.4457, 0.6464, 0.7079], ["O", 0.725, 0.4376, 0.3334], ["O", 0.9278, 0.201, 0.4016], ["O", 0.6451, 0.1819, 0.4024], ["O", 0.2746, 0.6324, 0.3545], ["O", 0.3264, 0.0719, 0.4045], ["Si", 0.3506, 0.6963, 0.5718], ["O", 0.2504, 0.7638, 0.58], ["Si", 0.0971, 0.553, 0.7554], ["O", 0.5611, 0.7654, 0.8079], ["O", 0.7959, 0.5968, 0.7928], ["O", 0.0968, 0.7828, 0.6492], ["La", 0.7682, 0.4285, 0.5718], ["Si", 0.5598, 0.8199, 0.8645], ["O", 0.8788, 0.3019, 0.6097], ["Si", 0.257, 0.8505, 0.6302], ["La", 0.6289, 0.9177, 0.7375], ["O", 0.4447, 0.6599, 0.2843], ["O", 0.2248, 0.021, 0.4967], ["Si", 0.0661, 0.2441, 0.4358], ["La", 0.2463, 0.8011, 0.8339], ["O", 0.0313, 0.3131, 0.4841], ["Si", 0.9386, 0.2022, 0.341], ["O", 0.3592, 0.3465, 0.8539], ["O", 0.3242, 0.5902, 0.6209], ["O", 0.9795, 0.9283, 0.6337], ["O", 0.2092, 0.3508, 0.4083], ["La", 0.5496, 0.5431, 0.8158], ["Si", 0.0909, 0.0436, 0.5049], ["La", 0.2579, 0.4056, 0.3278], ["O", 0.8078, 0.8922, 0.3742], ["O", 0.8787, 0.7415, 0.7078], ["O", 0.0061, 0.8679, 0.7903], ["Si", 0.6205, 0.4994, 0.3299], ["O", 0.3404, 0.8742, 0.4564], ["O", 0.235, 0.1798, 0.6399], ["O", 0.1183, 0.1247, 0.8141], ["O", 0.5006, 0.1393, 0.4845], ["O", 0.774, 0.2892, 0.4896], ["O", 0.3202, 0.6014, 0.5236], ["O", 0.1123, 0.1624, 0.5435], ["O", 0.7035, 0.7765, 0.5518], ["La", 0.5762, 0.5715, 0.6514], ["O", 0.2852, 0.0439, 0.2988], ["Si", 0.5979, 0.6976, 0.2601], ["O", 0.7264, 0.7513, 0.4576], ["O", 0.4464, 0.1811, 0.6909], ["O", 0.7729, 0.0378, 0.5884], ["H", 0.2603, 0.8649, 0.1991], ["H", 0.0707, 0.3667, 0.2436], ["H", 0.6729, 0.746, 0.1805], ["H", 0.177, 0.4036, 0.1998], ["H", 0.9959, 0.6495, 0.9021], ["H", 0.6674, 0.0523, 0.8732], ["H", 0.5788, 0.3934, 0.8946], ["H", 0.571, 0.6761, 0.9252]]}, "structure_after_r2scan": {"lattice_angstrom": [[10.97, 0.0, 0.0], [-5.485, 9.5, 0.0], [0.0, 0.0, 26.811]], "sites_fractional": [["W", 0.0698, 0.6641, 0.0456], ["S", 0.737, 0.3312, 0.9871], ["S", 0.7364, 0.3309, 0.1043], ["W", 0.2368, 0.9982, 0.0455], ["S", 0.9032, 0.6643, 0.9871], ["S", 0.9036, 0.6641, 0.1044], ["W", 0.0696, 0.1641, 0.0459], ["S", 0.7371, 0.8313, 0.988], ["S", 0.7381, 0.8321, 0.1039], ["W", 0.2355, 0.4968, 0.0462], ["S", 0.9029, 0.1642, 0.9871], ["S", 0.9032, 0.1645, 0.1045], ["W", 0.4036, 0.8319, 0.0455], ["S", 0.0699, 0.4972, 0.9872], ["S", 0.0693, 0.4977, 0.1046], ["W", 0.403, 0.3307, 0.0462], ["S", 0.0698, 0.9979, 0.987], ["S", 0.0707, 0.9978, 0.1043], ["W", 0.5695, 0.6639, 0.0463], ["S", 0.2365, 0.3309, 0.9875], ["S", 0.236, 0.3305, 0.1048], ["W", 0.7363, 0.9984, 0.0458], ["S", 0.4014, 0.6633, 0.9882], ["S", 0.4021, 0.6647, 0.1043], ["W", 0.5698, 0.1642, 0.0457], ["S", 0.2366, 0.8311, 0.9868], ["S", 0.237, 0.8316, 0.1038], ["W", 0.7368, 0.4978, 0.0458], ["S", 0.4036, 0.1652, 0.987], ["S", 0.4032, 0.1637, 0.1043], ["W", 0.9043, 0.8311, 0.0459], ["S", 0.5692, 0.4968, 0.9879], ["S", 0.5702, 0.4972, 0.1046], ["W", 0.9033, 0.3309, 0.0459], ["S", 0.5701, 0.9982, 0.987], ["S", 0.5695, 0.9979, 0.1044], ["Si", 0.8141, 0.7471, 0.5131], ["O", 0.6788, 0.8081, 0.6472], ["O", 0.3924, 0.8665, 0.2973], ["Si", 0.7926, 0.7443, 0.4014], ["Si", 0.6886, 0.8713, 0.5926], ["O", 0.0414, 0.6351, 0.8706], ["La", 0.125, 0.3554, 0.5731], ["O", 0.1846, 0.4017, 0.2391], ["Si", 0.0975, 0.085, 0.6618], ["Si", 0.5172, 0.2946, 0.7385], ["O", 0.8809, 0.9857, 0.773], ["Si", 0.3188, 0.2113, 0.8247], ["O", 0.6645, 0.0091, 0.4735], ["O", 0.1786, 0.5357, 0.6998], ["O", 0.0085, 0.4799, 0.5359], ["O", 0.5304, 0.3145, 0.6117], ["Si", 0.0363, 0.0118, 0.7756], ["O", 0.473, 0.3722, 0.3336], ["Si", 0.8585, 0.1526, 0.6378], ["O", 0.79, 0.0857, 0.3236], ["O", 0.573, 0.6905, 0.201], ["O", 0.6102, 0.2625, 0.7784], ["O", 0.3879, 0.289, 0.7704], ["O", 0.3638, 0.8028, 0.6755], ["Si", 0.5427, 0.1234, 0.8172], ["O", 0.3631, 0.0144, 0.6213], ["O", 0.9795, 0.4033, 0.7739], ["Si", 0.9653, 0.7733, 0.6536], ["O", 0.4211, 0.8031, 0.8804], ["Si", 0.3402, 0.6419, 0.6834], ["O", 0.9961, 0.4887, 0.4333], ["O", 0.8454, 0.6399, 0.6231], ["Si", 0.9606, 0.4011, 0.4831], ["O", 0.5299, 0.8343, 0.5729], ["O", 0.0665, 0.6671, 0.7527], ["O", 0.661, 0.1758, 0.8594], ["Si", 0.7216, 0.9196, 0.3344], ["O", 0.6492, 0.583, 0.2761], ["Si", 0.4071, 0.1752, 0.6389], ["O", 0.5716, 0.6735, 0.895], ["O", 0.2071, 0.8403, 0.2268], ["O", 0.1223, 0.7864, 0.3195], ["O", 0.6744, 0.4592, 0.8763], ["O", 0.2494, 0.6185, 0.7914], ["O", 0.6576, 0.6154, 0.3737], ["O", 0.5068, 0.9807, 0.7884], ["La", 0.9907, 0.5571, 0.3574], ["La", 0.4991, 0.7876, 0.4665], ["Si", 0.254, 0.8853, 0.2842], ["O", 0.7927, 0.5942, 0.52], ["O", 0.0221, 0.1774, 0.6476], ["Si", 0.4132, 0.7481, 0.3261], ["Si", 0.661, 0.1514, 0.4625], ["La", 0.5258, 0.1808, 0.3451], ["O", 0.5614, 0.844, 0.3585], ["O", 0.7014, 0.9555, 0.8859], ["O", 0.1121, 0.0653, 0.7205], ["O", 0.3832, 0.1013, 0.8331], ["La", 0.1161, 0.9809, 0.366], ["Si", 0.947, 0.7114, 0.7631], ["O", 0.0737, 0.0873, 0.4506], ["O", 0.9376, 0.7456, 0.3951], ["La", 0.843, 0.4128, 0.8372], ["O", 0.0673, 0.154, 0.3278], ["Si", 0.3616, 0.0232, 0.4627], ["O", 0.7126, 0.8492, 0.2804], ["O", 0.6035, 0.4552, 0.7207], ["O", 0.7584, 0.1012, 0.6843], ["O", 0.9725, 0.8802, 0.5156], ["O", 0.0099, 0.3582, 0.3226], ["O", 0.4684, 0.6413, 0.7111], ["O", 0.739, 0.441, 0.3331], ["O", 0.9388, 0.192, 0.403], ["O", 0.6622, 0.1826, 0.4036], ["O", 0.2845, 0.6315, 0.357], ["O", 0.3392, 0.0705, 0.4061], ["Si", 0.3718, 0.6965, 0.5757], ["O", 0.2674, 0.7583, 0.5849], ["Si", 0.114, 0.543, 0.7556], ["O", 0.588, 0.7651, 0.8112], ["O", 0.8157, 0.5995, 0.7949], ["O", 0.1201, 0.7873, 0.6542], ["La", 0.7919, 0.4311, 0.5742], ["Si", 0.5662, 0.8089, 0.8671], ["O", 0.9018, 0.3021, 0.6116], ["Si", 0.2792, 0.8484, 0.6349], ["La", 0.66, 0.9169, 0.7399], ["O", 0.4516, 0.6529, 0.2875], ["O", 0.2404, 0.0195, 0.4984], ["Si", 0.0761, 0.2357, 0.4377], ["La", 0.2613, 0.8054, 0.829], ["O", 0.0425, 0.3065, 0.4857], ["Si", 0.9506, 0.1997, 0.3425], ["O", 0.3815, 0.34, 0.8622], ["O", 0.35, 0.5896, 0.6239], ["O", 0.0009, 0.9307, 0.6358], ["O", 0.2206, 0.3416, 0.4108], ["La", 0.5677, 0.538, 0.8178], ["Si", 0.1043, 0.0383, 0.5068], ["La", 0.2694, 0.4057, 0.3308], ["O", 0.82, 0.8897, 0.3718], ["O", 0.8965, 0.7434, 0.7095], ["O", 0.0404, 0.8658, 0.7899], ["Si", 0.6336, 0.5019, 0.3292], ["O", 0.3574, 0.8744, 0.458], ["O", 0.2584, 0.1792, 0.6401], ["O", 0.1495, 0.1208, 0.8168], ["O", 0.5157, 0.1405, 0.4851], ["O", 0.7896, 0.2907, 0.4912], ["O", 0.3417, 0.6029, 0.5271], ["O", 0.1269, 0.1587, 0.5449], ["O", 0.7169, 0.7778, 0.5515], ["La", 0.5983, 0.57, 0.6534], ["O", 0.301, 0.0449, 0.3004], ["Si", 0.6011, 0.6939, 0.2596], ["O", 0.7439, 0.754, 0.4578], ["O", 0.4574, 0.176, 0.6962], ["O", 0.7958, 0.0379, 0.5908], ["H", 0.2696, 0.8822, 0.199], ["H", 0.0853, 0.3694, 0.2422], ["H", 0.6486, 0.7413, 0.1774], ["H", 0.2077, 0.4101, 0.2041], ["H", 0.9948, 0.6769, 0.8884], ["H", 0.6916, 0.0387, 0.8796], ["H", 0.5954, 0.386, 0.8942], ["H", 0.5052, 0.6255, 0.9214]]}, "definitions": "The barrier for holes is the channel's valence edge less the insulator's, and that for electrons is the insulator's conduction edge less the channel's. By our own rule, the glass's valence edge passes over one filled level for every 20 anions, which in oxides usually puts it 0.2 to 0.7 eV under the highest, and with nitrogen can put it further. Its conduction edge passes over up to as many empty levels that are spread over fewer than ten atoms.", "run_times": ["r²SCAN and HSE06 on the channel in our DFT code, 2 runs (3 to 12 atoms): 22 to 28 s each on 16 vCPUs (AMD EPYC, Intel Xeon).", "melt, quench and vibrations of the glass with PET-MAD, 6 runs (114 atoms): 1,766 to 1,977 s each on 4 vCPUs (AMD EPYC).", "r²SCAN relaxation of the glass in our DFT code, 6 runs (114 atoms): 134 to 541 s each on 16 vCPUs (AMD EPYC, Intel Xeon).", "levels of the glass in our DFT code, once with HSE06 and twice with dielectric-dependent PBE0, 6 runs (114 atoms): 305 to 503 s each on 16 vCPUs (AMD EPYC, Intel Xeon).", "melt and quench of the film with PET-MAD, 16 runs (126 atoms): 1,915 to 2,377 s each on 4 vCPUs (AMD EPYC).", "relaxation of the sheet on the film with PET-MAD and D3, 16 runs (162 atoms): 507 to 675 s each on 4 vCPUs (AMD EPYC).", "r²SCAN+rVV10 relaxation of the stack in our DFT code, 16 runs (162 atoms): 67 to 186 s each on 16 vCPUs (AMD EPYC, Intel Xeon)."]}